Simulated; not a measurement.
{"material": "amorphous La₃₁Te₆₉ oxide", "nominal_atomic_percent": {"La": 10.9, "O": 64.85, "Te": 24.25}, "how_its_cells_were_made": "The learned potential PET-MAD-S 1.6 cooled 6 melts of about 99 atoms (starting temperature 3300 to 3700 K) at 73 to 82 K/ps, with its pressure corrected to DFT's, to 45% of their starting temperature, and then to 300 K in a few ps. VASP, in r²SCAN+rVV10 without spin, then relaxed each glass's atoms and volume at 0 K. Springs kept the hot anions from pairing. So fast a quench leaves more disorder than a real glass has, and the composition may really crystallise or unmix.", "cell": "Number 1 of 6. One cell's values scatter about the glass's.", "atoms_in_the_cell": {"La": 10, "O": 63, "Te": 24}, "structure": {"method": "A learned potential's quench, last relaxed in r²SCAN+rVV10 by our DFT code.", "cubic_cell_side_angstrom": 11.754, "positions_angstrom": {"La": [[7.85, 1.27, 1.17], [8.84, 3.96, 3.97], [0.09, 1.95, 7.03], [6.45, 9.89, 10.23], [5.13, 1.85, 9.61], [5.77, 6.69, 4.12], [3.65, 1.19, 1.2], [3.39, 4.6, 7.16], [3.26, 6.98, 10.27], [11.04, 9.82, 8.87]], "O": [[1.56, 9.97, 7.43], [10.93, 5.64, 1.43], [4.01, 9.18, 9.64], [8.54, 9.46, 6.62], [4.55, 11.44, 10.92], [0.78, 7.88, 9.62], [5.75, 0.45, 2.02], [11.74, 10.49, 11.15], [4.04, 0.09, 8.34], [7.17, 1.23, 8.1], [8.98, 9.02, 3.67], [4.57, 10.59, 5.54], [3.79, 3.9, 9.8], [6.61, 7.57, 10.15], [8.17, 6.24, 3.45], [10.51, 5.23, 5.01], [6.14, 9.81, 7.93], [1.76, 5.27, 9.12], [8.09, 4.03, 7.5], [4.23, 5.85, 0.31], [1.54, 5.81, 0.14], [10.02, 3.11, 2.14], [0.96, 1.2, 4.93], [3.19, 0.37, 3.67], [10.94, 3.59, 8.47], [2.27, 7.0, 7.55], [9.66, 7.75, 8.5], [2.29, 8.36, 0.47], [6.4, 4.12, 4.77], [8.17, 1.3, 3.57], [0.64, 4.09, 3.29], [4.32, 9.92, 1.54], [5.42, 3.21, 7.56], [2.97, 3.44, 1.21], [1.23, 1.23, 1.89], [3.86, 7.49, 2.82], [7.12, 0.63, 10.6], [7.27, 6.99, 7.31], [10.68, 0.32, 3.26], [4.88, 6.21, 8.5], [11.43, 0.64, 9.27], [0.97, 7.48, 2.48], [11.02, 5.82, 10.1], [2.11, 8.57, 5.17], [10.71, 3.33, 11.22], [8.78, 10.81, 9.21], [9.65, 0.56, 11.41], [7.25, 3.51, 2.09], [7.81, 3.31, 11.18], [4.0, 6.58, 5.69], [2.78, 1.52, 10.67], [6.21, 8.59, 5.32], [1.1, 4.23, 6.14], [2.08, 2.62, 8.24], [5.3, 1.46, 5.2], [7.19, 10.35, 0.89], [5.46, 2.62, 0.28], [11.21, 8.46, 6.57], [3.64, 3.69, 4.9], [11.09, 11.24, 6.76], [4.91, 4.85, 2.67], [9.86, 2.02, 5.53], [6.64, 8.07, 2.27]], "Te": [[0.35, 7.14, 0.71], [6.65, 10.16, 6.21], [9.89, 4.28, 9.83], [0.96, 0.17, 3.38], [0.58, 5.35, 4.73], [6.7, 6.17, 8.92], [2.68, 8.8, 2.3], [3.19, 5.23, 1.72], [6.01, 10.31, 2.36], [2.05, 3.23, 10.04], [6.52, 4.17, 0.48], [8.63, 0.89, 9.5], [3.18, 10.89, 9.69], [3.36, 8.17, 6.53], [9.39, 0.41, 4.67], [11.59, 3.8, 1.44], [11.56, 0.58, 11.15], [3.71, 0.49, 5.52], [9.11, 7.67, 6.71], [0.49, 9.9, 5.89], [7.06, 2.71, 6.76], [8.53, 7.8, 2.4], [0.36, 6.41, 8.52], [5.05, 3.15, 3.84]]}}, "density": {"method": "The volume that VASP's r²SCAN+rVV10 gave after the learned potential's quench.", "known_error": "It was 4% from the measured density (root mean square) in 45 oxide glasses and dense films.", "g_per_cm3": 5.58}, "thermal_conductivity": {"method": "Calculated by the harmonic theory of Allen and Feldman, in r²SCAN+rVV10 without spin, by our plane-wave PAW DFT code. That relaxed the cell's atoms again at its volume, to 0.003 eV/Å, and found its force constants by perturbation theory, at 500 eV and Γ. They were interpolated to 4×4×4 wavevectors, with the long-ranged forces of the Born charges. A mode's diffusivity sums its couplings to the others by the heat flux, and we gave that sum's delta function a Gaussian's standard deviation of 0.84 meV, which is four spacings of the lower half of the modes. The modes have Bose–Einstein statistics, and the structure is frozen at every temperature. Anharmonicity, the long free paths of sound waves, any electrons' heat and a film's interfaces are left out.", "known_error": "It usually reads low, and it failed its check on films. For about 55 bulk oxide glasses at room temperature, it gave a median 0.8 of the measured value, and 0.65 to 1.1 for eight in ten. About a quarter of those were measured as diffusivities, which we multiplied by our own heat capacities. For 19 oxide and nitride films the median was 0.8 too, but that range was 0.5 to 1.6, and it predicted the changes between one laboratory's films no better than assuming none. In–Zn and In–Ga–Zn oxides read 0.45 to 0.75, and no oxide of Hf or Zr could be checked. Other temperatures are nearly unchecked, and the cold values can be much lower still, as Si₃N₄'s was at 100 K.", "cautions": ["Some of these results are doubtful; see the notes after them."], "at_300_k_w_per_m_k": 0.455, "along_x_y_and_z_at_300_k_w_per_m_k": [0.462, 0.47, 0.433], "by_temperature_w_per_m_k": {"100 K": 0.283, "150 K": 0.352, "200 K": 0.398, "250 K": 0.431, "300 K": 0.455, "400 K": 0.485, "500 K": 0.502, "600 K": 0.512}, "notes_on_the_results": {"cautions": ["In this cell, some interpolated modes away from Γ are imaginary, and are left out."]}}, "dielectric_response": {"method": "Perturbation theory in r²SCAN+rVV10 by our DFT code, on a shifted 2×2×2 mesh, with the ions' part from the harmonic modes at Γ. One soft mode can dominate that part in a cell.", "known_error": "These weren't themselves checked against measurements. In 356 oxide cells both constants were a median 2% above those of a method in VASP, whose static constant erred by about 25% against measured oxides. That one was 1.6 to 1.8 times too high for five of nine films with much La or Zr, and only 0.4 to 0.6 of the four highest measured constants, those of Nb₂O₅, SrTa₂O₆, LaLuO₃ and a bismuth borate.", "electronic_dielectric_constant": 4.14, "static_dielectric_constant": 18.4, "mean_born_charges_e": {"La": 4.35, "O": -2.12, "Te": 3.74}}, "run_times": ["r²SCAN+rVV10 relaxation, perturbation theory with a field and Allen–Feldman sums in our DFT code (97 atoms): 741 s on 16 vCPUs (AMD EPYC)."]}